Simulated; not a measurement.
{"formula": "GdVO4", "space_group": "I4_1/amd", "property": "relaxed structure and ground state", "method": {"name": "r²SCAN+D4", "program": "dft", "in_general": "The crystal is relaxed with density functional theory in a plane-wave PAW code, using r²SCAN+D4, with spin. That is r²SCAN, a meta-GGA functional, with the D4 correction for dispersion forces. DFT starts from a learned potential's guess (PET-MAD or PET-OMat) where that lies near the starting structure, and from the starting structure too where the guess goes far. A few collinear magnetic orders are tried wherever a moment survives, and the relaxation keeps the starting symmetry unless such an order lowers it. All this is at 0 K, for perfectly ordered crystals, without zero-point energy, spin–orbit coupling or a Hubbard U. D4 adds an attraction between pairs of atoms, whose strength goes by their elements, their numbers of neighbours and their estimated charges, and a term for triples. For many elements the pairs' strength can change abruptly with the number of neighbours, which put steps of up to 40 meV per atom in the energies of their measured crystals as we scaled the cells. Such steps turned up with Be, Na, Mg, K, Ca, Cr, Mn, Fe, Co, Ni, Rb, Sr, Tc, Ru, Pd, In, Sn, Cs, Ba, Eu, Re, Os, Tl and Pb, though seldom with some of them. Smaller ones, of up to about 7 meV per atom, also turned up with some of the other elements, most often Mo and W."}, "values": {"volume_Å3_per_atom": 13.65, "density_g_per_cm3": 5.52, "formation_energy_eV_per_atom": -3.294, "band_gap_eV": 3.39, "least_direct_gap_eV": 3.39, "magnetic_order": "antiferromagnetic", "net_spin_moment_μB_per_formula_unit": 0.0, "largest_atomic_spin_moment_μB": 6.88}, "structure": {"origin_choice": 2, "cell": {"a": 7.193, "c": 6.332}, "sites": [["Gd", "4a", 0, 0.75, 0.125], ["V", "4b", 0, 0.25, 0.375], ["O", "16h", 0, 0.0673, 0.2032]], "relaxed_in": "r²SCAN+D4", "starting_structure": "a measured one from the Crystallography Open Database", "before_relaxation": {"space_group": "I4_1/amd", "origin_choice": 2, "cell": {"a": 7.19, "c": 6.33}, "sites": [["Gd", "4a", 0, 0.75, 0.125], ["V", "4b", 0, 0.25, 0.375], ["O", "16h", 0, 0.06, 0.225]]}}, "measured": ["Measured at an unlisted temperature: a = 7.190 Å and c = 6.330 Å (Milligan and Vernon, Journal of Physical Chemistry 56, 145, 1952; COD 1527824). The relaxed volume is 0.1% larger. In the measured cell, the relaxed fractional coordinates put every atom within 0.15 Å of its measured place."], "notes_on_the_results": {"notes": ["Relaxed GdVO₄: space group I4_1/amd, 12 atoms in the primitive cell, 13.65 Å³ per atom, 5.52 g/cm³", "Neighbours: Gd has 8 O (4 at 2.34 and 4 at 2.46 Å) [distorted GdO₈ triangular dodecahedron]. V has 4 O at 1.71 Å [VO₄ tetrahedron, angles 101 to 114°]. O has 1 V at 1.71 Å and 2 Gd at 2.34 and 2.46 Å. The shortest Gd–V distance is 3.17 Å, Gd–Gd 3.93 Å and V–V 3.93 Å.", "DFT ends in this structure both from the starting structure and from a learned potential's guess.", "Formation energy: −3.294 eV per atom, from ferromagnetic hcp Gd (space group P6_3/mmc), bcc V (space group Im-3m) and O₂ molecules.", "Magnetism: antiferromagnetic, with no net moment. Spins are opposed in all of the Gd–Gd pairs at 3.93 Å. The spins form alternating (110) layers, 2.5 Å apart. The moments within atomic spheres, whose radii are about 0.4 of each atom's shortest bond and so grow with it, are Gd ±6.88 μB.", "This is the lowest state found from six collinear starts. On the structure relaxed from parallel spins, rougher runs with fewer k-points give the states these energies in meV per Gd, by the share of Gd–Gd pairs that are opposed: this order (all at 3.93 Å, all at 5.96 Å and none at 5.99 Å), −1.3; 3/4 at 3.93 Å, 1/4 at 5.96 Å and half at 5.99 Å, −0.9; half at 3.93 Å, half at 5.96 Å and half at 5.99 Å, −0.6; half at 3.93 Å, half at 5.96 Å and all at 5.99 Å, −0.6; parallel, 0. With the full k-points, and relaxed only where that promised a gain, this state lies 1.3 meV per Gd below parallel spins. Relaxing this order promised next to no gain, so its structure is the one to which the parallel start relaxed. The list leaves out further states, from −0.4 up.", "Band gap (r²SCAN+D4): 3.39 eV, direct, at Γ."]}, "run_times": {"this_calculation": ["r²SCAN+D4 single point, 10 runs (spin-polarised): from 6 s (12 atoms, 32 k-points, light settings) to 19 s (12 atoms, 256 k-points) on 4 vCPUs (AMD EPYC), summing to 1.9 min.", "r²SCAN+D4 relaxation, 2 runs (12 atoms, spin-polarised, 6 steps): 11 s (32 k-points) and 26 s (4×4×4 k-mesh) on 4 vCPUs (AMD EPYC).", "r²SCAN+D4 single point with band energies (12 atoms, 256 k-points, bands at 60 k-points, spin-polarised): 12 s on 16 vCPUs (AMD EPYC).", "r²SCAN+D4 single point with band energies (12 atoms, 256 k-points, bands at 4 k-points, spin-polarised): 16 s on 4 vCPUs (AMD EPYC).", "Together these used 14 vCPU-minutes."]}}